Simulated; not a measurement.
{"formula": "C30H30CoN4O10", "space_group": "P-1", "property": "relaxed structure and formation energy", "method": {"name": "r²SCAN+rVV10", "program": "dft", "known_error": "On molecular and organic crystals with hydrogen in our tests, none with a Hubbard U, it put 14 formation energies 0.1 eV per atom below their measured enthalpies, and made volumes 5% too small, on average. Its competing phases and elements may have used any of our builds. Put on one zero, their energies agreed within 0.13 meV per atom in nine of ten, but about one magnetic run in fifty ended in another state."}, "notes": ["The hull is built from a list of measured and predicted phases of these elements, in the same method. Most of those were relaxed by a learned potential and then loosely by DFT, which in a few left the potential's cell as it was.", "In our tests the cohesive energies of 22 transition metals missed by 0.4 eV per atom on average, and a compound carries its elements' errors in proportion.", "The formation energy leaves out zero-point energy, which matters with so much hydrogen, and in our tests those of compounds rich in N–H bonds lay 0.06 to 0.19 eV per atom below their measured enthalpies.", "The cohesive energy is relative to free atoms, and not to free molecules.", "An organic compound can lie far above the hull and still keep, since its bonds change only over high barriers.", "The groups are judged by their atoms' distances, and leave out bonds to metals.", "A label such as N1 counts that element's sites, in the structure's order.", "The formation energy is relative to N₂ molecules, H₂ molecules, ferromagnetic fcc Co (lower in r²SCAN+rVV10 than its usual form), graphite and O₂ molecules.", "Our list of phases has no other structure of this formula, so none was compared.", "Without a U, the gap in r²SCAN+rVV10 of a compound with moments on an open d shell can be several times too narrow.", "r²SCAN+rVV10 can choose the wrong magnetic order, or give one to a crystal that really has none."], "caution": "Some of these results are doubtful; see the notes after them.", "values": {"formation_energy_eV_per_atom": -0.189, "energy_above_hull_meV_per_atom": 310, "cohesive_energy_eV_per_atom": 4.91, "band_gap_eV": 1.36, "gap_is_direct": true, "least_direct_gap_eV": 1.36, "density_g_per_cm3": 1.61, "volume_Å3_per_atom": 9.17, "magnetic_order": "ferromagnetic", "kind_of_order_is_decided_in_this_method": false, "net_moment_μB_per_formula_unit": 3.0, "covalent_groups_of_non_metals_per_formula_unit": {"NO3": 2, "C15H15NO2": 2}, "dimensions_of_bonding": 0, "is_polar": false, "nearest_neighbours_Å": {"N–H": 1.03, "H–C": 1.08, "N–O": 1.24, "C–O": 1.3, "C–C": 1.37, "Co–O": 2.01}, "neighbours": {"N1": "3 O (1 at 1.24, 1 at 1.25 and 1 at 1.28 Å)", "N2": "1 H at 1.03 Å and 2 C at 1.31 and 1.40 Å (C–N–C 127°)", "H1, H2, H3, H4, H6, H7, H8, H9, H10, H11, H12, H13, H14 and H15": "1 C at 1.08 to 1.09 Å", "H5": "1 N at 1.03 Å, facing 1 O at 1.77 Å (N–H···O 137°)", "Co": "6 O (2 at 2.01, 2 at 2.06 and 2 at 2.16 Å) [CoO₆ octahedron, angles 77 to 103°]", "C1, C4, C5, C10, C11, C12 and C14": "1 H at 1.08 to 1.09 Å and 2 C at 1.37 to 1.42 Å (C–C–C 119 to 122°)", "C2 and C3": "1 O at 1.30 to 1.37 Å and 2 C at 1.38 to 1.43 Å", "C6 and C15": "3 C at 1.40 to 1.50 Å", "C7": "1 H at 1.09 Å, 1 N at 1.31 Å and 1 C at 1.41 Å (N–C–C 123°)", "C8": "3 H at 1.09 Å and 1 O at 1.43 Å", "C9": "2 C at 1.39 and 1.40 Å and 1 N at 1.40 Å", "C13": "3 H at 1.09 Å and 1 C at 1.50 Å", "O1": "1 C at 1.30 Å and 1 Co at 2.01 Å (C–O–Co 113°)", "O2 and O5": "1 N at 1.24 to 1.25 Å", "O3": "2 C at 1.37 and 1.43 Å (119° apart) and 1 Co at 2.16 Å", "O4": "1 N at 1.28 Å and 1 Co at 2.06 Å (N–O–Co 123°)"}, "lowest_mixture_of_other_formulas": [{"formula": "C", "share_of_atoms": 0.393}, {"formula": "NH3·H2O", "space_group": "Pbca", "share_of_atoms": 0.28, "formation_energy_eV_per_atom": -0.675}, {"formula": "H2O", "space_group": "R-3", "share_of_atoms": 0.2, "formation_energy_eV_per_atom": -1.067, "structure_is_from": "the Materials Project"}, {"formula": "(NH4)2CO3·H2O", "space_group": "Pnma", "share_of_atoms": 0.113, "formation_energy_eV_per_atom": -0.855, "structure_is_from": "OQMD"}, {"formula": "Co", "share_of_atoms": 0.013}], "energy_above_that_mixture_meV_per_atom": 310}, "structure": {"cell": {"a": 8.076, "b": 9.095, "c": 9.536, "alpha": 85.56, "beta": 81.01, "gamma": 85.16}, "sites": [["N", "2i", 0.2318, 0.1496, 0.7723], ["N", "2i", 0.2309, 0.5315, 0.01], ["H", "2i", 0.0155, 0.6492, 0.4614], ["H", "2i", 0.1273, 0.121, 0.4481], ["H", "2i", 0.1728, 0.4742, 0.6166], ["H", "2i", 0.1543, 0.8814, 0.3468], ["H", "2i", 0.1709, 0.6293, 0.0458], ["H", "2i", 0.2774, 0.4118, 0.8311], ["H", "2i", 0.2625, 0.5914, 0.2665], ["H", "2i", 0.2867, 0.8561, 0.1801], ["H", "2i", 0.3265, 0.9955, 0.2884], ["H", "2i", 0.284, 0.8292, 0.6272], ["H", "2i", 0.4425, 0.9523, 0.611], ["H", "2i", 0.3998, 0.2644, 0.9571], ["H", "2i", 0.4127, 0.4338, 0.4362], ["H", "2i", 0.4497, 0.8878, 0.874], ["H", "2i", 0.4622, 0.8066, 0.4945], ["Co", "1a", 0, 0, 0], ["C", "2i", 0.0249, 0.6738, 0.5689], ["C", "2i", 0.0476, 0.159, 0.243], ["C", "2i", 0.0446, 0.7462, 0.8482], ["C", "2i", 0.057, 0.1937, 0.3793], ["C", "2i", 0.1118, 0.5778, 0.6539], ["C", "2i", 0.1225, 0.6112, 0.7947], ["C", "2i", 0.215, 0.5106, 0.8782], ["C", "2i", 0.2289, 0.9362, 0.2554], ["C", "2i", 0.3209, 0.439, 0.1011], ["C", "2i", 0.3269, 0.4866, 0.2356], ["C", "2i", 0.4023, 0.3038, 0.0611], ["C", "2i", 0.4115, 0.3977, 0.3306], ["C", "2i", 0.42, 0.8367, 0.6035], ["C", "2i", 0.4869, 0.2173, 0.1568], ["C", "2i", 0.4918, 0.2613, 0.2935], ["O", "2i", 0.0548, 0.7835, 0.9752], ["O", "2i", 0.1064, 0.1983, 0.7192], ["O", "2i", 0.123, 0.0362, 0.1791], ["O", "2i", 0.2211, 0.0431, 0.869], ["O", "2i", 0.3713, 0.2014, 0.7356]], "relaxed_in": "r²SCAN+rVV10", "before_relaxation": {"source": "a measured one from the Crystallography Open Database", "space_group": "P-1", "cell": {"a": 8.303, "b": 9.42, "c": 9.598, "alpha": 84.32, "beta": 80.47, "gamma": 82.01}, "sites": [["N", "2i", 0.2305, 0.153, 0.7805], ["N", "2i", 0.2349, 0.5386, 0.0131], ["H", "2i", 0.005, 0.6491, 0.4912], ["H", "2i", 0.1221, 0.1308, 0.4297], ["H", "2i", 0.1506, 0.4903, 0.634], ["H", "2i", 0.168, 0.893, 0.34], ["H", "2i", 0.19, 0.627, 0.041], ["H", "2i", 0.261, 0.4283, 0.8511], ["H", "2i", 0.2738, 0.5848, 0.261], ["H", "2i", 0.2747, 0.8593, 0.1936], ["H", "2i", 0.3096, 0.9851, 0.2753], ["H", "2i", 0.3263, 0.7785, 0.5746], ["H", "2i", 0.3868, 0.9138, 0.6224], ["H", "2i", 0.4006, 0.2795, 0.9867], ["H", "2i", 0.4121, 0.4408, 0.4234], ["H", "2i", 0.4586, 0.861, 0.8508], ["H", "2i", 0.4941, 0.8283, 0.5003], ["Co", "1a", 0, 0, 0], ["C", "2i", 0.0153, 0.6733, 0.5807], ["C", "2i", 0.0423, 0.156, 0.2426], ["C", "2i", 0.0536, 0.751, 0.8477], ["C", "2i", 0.06, 0.1936, 0.3722], ["C", "2i", 0.1033, 0.5792, 0.6652], ["C", "2i", 0.1232, 0.6158, 0.8001], ["C", "2i", 0.214, 0.5154, 0.8868], ["C", "2i", 0.2254, 0.9343, 0.2537], ["C", "2i", 0.3231, 0.4464, 0.1082], ["C", "2i", 0.327, 0.4946, 0.2384], ["C", "2i", 0.4031, 0.3126, 0.0743], ["C", "2i", 0.4105, 0.408, 0.3354], ["C", "2i", 0.421, 0.8201, 0.5885], ["C", "2i", 0.4867, 0.2286, 0.1724], ["C", "2i", 0.4913, 0.2743, 0.3044], ["O", "2i", 0.0737, 0.7914, 0.9689], ["O", "2i", 0.1099, 0.2014, 0.7261], ["O", "2i", 0.1123, 0.0317, 0.1828], ["O", "2i", 0.2197, 0.0521, 0.8784], ["O", "2i", 0.3615, 0.2036, 0.7468]]}}, "measured": ["Measured at an unlisted temperature: a = 8.303 Å, b = 9.420 Å, c = 9.598 Å, α = 84.32°, β = 80.47° and γ = 82.01° (Acta Crystallographica E, 2007; COD 2211899). The relaxed volume is 5.9% smaller. In the measured cell, the relaxed fractional coordinates put every atom but H within 0.23 Å of its measured place, and every H within 0.75 Å. A measured place of H is often rough, above all where it was found with X-rays, which hardly see H and put it too near the atom that it is bonded to."], "notes_on_the_results": {"notes": ["DFT reaches this structure both by itself and after a learned potential has taken the relaxation's first steps. No distortion of lower symmetry was looked for, except any that an order of spins or orbitals brings, so the crystal may be unstable against one.", "Another state ties with parallel spins, which are shown by convention.", "Its volume ends 6% smaller than in the measured structure from which it began. The calculation leaves out thermal and zero-point expansion.", "Through its 3 O, N1 shares a corner with 1 Co. Through its 6 O, Co shares corners with 2 N. That count leaves out C.", "The strongest bonds, judged by their lengths, form separate CoC₃₀O₁₀N₄H₃₀ groups, and the shortest contact between those is H–O at 2.21 Å. Between atoms other than H it is C–O at 3.19 Å.", "The magnetic order is undecided, since the lowest states are too close to rank with confidence. The spins lie 8.1 Å or more apart and hardly couple, so they would be paramagnetic at all but the lowest temperatures.", "The band gap is direct, at the zone-boundary point k = (0, 0.5, 0). Both edges of the gap belong to the minority spin. The valence bands are as high at the zone-boundary point k = (0.5, 0, 0.5), to within 0.01 eV. Here k is in the reciprocal axes of the conventional cell."]}, "run_times": {"relaxation_and_ground_state": ["The learned potential PET-OMat, first guess at the structure, which DFT may not use (75 atoms): 40 s on 4 vCPUs (AMD EPYC).", "r²SCAN+rVV10 single point, 13 runs: from 8 s (75 atoms, 16 k-points, light settings) to 2.0 min (75 atoms, 64 k-points, spin-polarised) on 16 vCPUs, summing to 10 min.", "r²SCAN+rVV10 relaxation, 8 runs (spin-polarised): from 40 s (75 atoms, 60 k-points, 2 steps) to 3.8 min (75 atoms, 16 k-points, 18 steps) on 16 vCPUs, summing to 13 min.", "r²SCAN+rVV10 single point with band energies, 2 runs (75 atoms, 64 k-points, spin-polarised): 59 s (bands at 30 k-points) and 4.5 min (bands at 69 k-points) on 16 vCPUs.", "Together these used 7.7 vCPU-hours."]}}